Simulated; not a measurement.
{"series": "H, at the vacancy that Si77 leaves in a stack of HfO₂/SiO₂ on Si(001), and in stacks of the same bonding, by the channel's share of Ge", "what_changes": "the channel's share of Ge", "about": "These values are gathered from the members' own records, and the series may have further members that aren't given here. A pair of members is compared in the methods that have both. The methods disagree on it if two put it in opposite orders, each by more than any stated margin, and it's otherwise too close to tell if one is within that margin. Signs are counted likewise. A percentage is null where the mean size is within the margin. Agreement between methods doesn't show that they're right.", "quantities": [{"quantity": "the binding energy against the free atoms or radicals, in eV, with the Fermi level at mid-gap in the material that each member names", "methods_and_checks": [{"for": ["0%: a vacancy of Si, with Si"], "about": "Plane-wave PAW DFT, with waves that fade out about a cutoff of 510 eV and end at 561, the one k-point (¼, ¼, ¼) and 0.01 eV of Gaussian smearing. The meta-GGA r²SCAN and the screened hybrid HSE06 each relaxed all the atoms, at a fixed lattice. The learned potential PET-MAD proposed the forms. Each defect is in its lowest held charge, and a group such as OH is whole unless a note says otherwise. A layer's band edges are calculated apart, in the same functional on a k-mesh, and lined up by the potential at its inner atoms. They are the bulk material's, and lack a thin layer's confinement, though a monolayer's are those of the lone sheet. A crystal's have r²SCAN's shift from spin–orbit coupling, which nothing else has, and a glass's lie in the tails of its bands. Against 10 measured activation energies of H₂'s reaction with dangling bonds and of the H's loss, with zero-point terms, HSE06 was 0.35 eV off on average (16% of their size). That missed our marks, but beat predicting no change between like cases. The others' mean misses were: HISS 0.36 eV (17%), r²SCAN 0.39 eV (18%). At the Si and Ge of a channel, its barriers counted from H₂ in the gas were on average 0.33 eV too low (21%), and its energies to free an H atom 0.48 eV too high (18%). Some of the measured barriers count from H₂ dissolved in the oxide, which could move that first error by 0.1 eV (6%) either way. Those are all in Si, SiGe, SiC or SiO₂, and no other material's, passivant's or step's energy was checked. r²SCAN's anharmonic X–H stretches were on average 2.6% from 12 measured ones, some of them on free surfaces. That failed our check, as it did no better between like cases than predicting no change. Against 10 measured levels of dangling bonds at Si and SiC under SiO₂, HSE06 was 0.58 eV off on average (28% of the gap). That failed our check, as it did no better between like cases than predicting no change. On Si its +1/0 levels were on average 0.31 eV too low (28%), and its 0/−1 levels 0.13 eV too high (12%). On SiC those of a C adatom over a second-layer C, which may not be the measured centre, were 2.01 eV too high (62%). Against 46 measured levels of main-group defects in bulk crystals, placed in the middle of such stacks' channels, HSE06 gave a value for 43, and was 0.13 eV off on average (7% of the gap). That missed our marks, but beat predicting no change between like cases. Against 24 measured levels of transition metals placed likewise, HSE06 was 0.18 eV off on average (13% of the gap). That passed our check. Against 9 measured levels in insulators, which are less surely assigned, HSE06 gave a value for 7, and was 0.54 eV off on average (8% of the insulator's calculated gap), mostly too low. That missed our marks, but beat predicting no change between like cases. Against 36 measured valence offsets at insulators, HSE06 was 0.73 eV off on average (36% of their size), mostly too low. That missed our marks, but beat predicting no change between like cases. HSE06's isotropic hyperfine couplings were a median of 22% from 9 measured ones. That missed our marks, but beat predicting no change between like cases. For HfO₂/SiO₂ on Si(001), the HSE06 barrier for holes from Si into amorphous SiO₂, as a mean over its interfaces, is 0.61 eV (14%) under the median of 4 laboratories' measurements. For HfO₂/SiO₂ on Si(001), the HSE06 barrier for holes from amorphous HfO₂ into amorphous SiO₂, as a mean over its interfaces, is 0.54 eV (53%) under the median of 2 laboratories' measurements. For HfO₂/SiO₂ on Si(001), the HSE06 barrier for electrons from the valence edge of Si into amorphous SiO₂, as a mean over its interfaces, is 0.63 eV (15%) under the median of 2 laboratories' measurements. "}, {"for": ["25%: a vacancy of Si, with Si₀.₇₅Ge₀.₂₅"], "about": "Plane-wave PAW DFT, with waves that fade out about a cutoff of 510 eV and end at 561, the one k-point (¼, ¼, ¼) and 0.01 eV of Gaussian smearing. The meta-GGA r²SCAN and the screened hybrid HSE06 each relaxed all the atoms, at a fixed lattice. The learned potential PET-MAD proposed the forms. Each defect is in its lowest held charge, and a group such as OH is whole unless a note says otherwise. A layer's band edges are calculated apart, in the same functional on a k-mesh, and lined up by the potential at its inner atoms. They are the bulk material's, and lack a thin layer's confinement, though a monolayer's are those of the lone sheet. A crystal's have r²SCAN's shift from spin–orbit coupling, which nothing else has, and a glass's lie in the tails of its bands. Against 10 measured activation energies of H₂'s reaction with dangling bonds and of the H's loss, with zero-point terms, HSE06 was 0.35 eV off on average (16% of their size). That missed our marks, but beat predicting no change between like cases. The others' mean misses were: HISS 0.36 eV (17%), r²SCAN 0.39 eV (18%). At the Si and Ge of a channel, its barriers counted from H₂ in the gas were on average 0.33 eV too low (21%), and its energies to free an H atom 0.48 eV too high (18%). Some of the measured barriers count from H₂ dissolved in the oxide, which could move that first error by 0.1 eV (6%) either way. Those are all in Si, SiGe, SiC or SiO₂, and no other material's, passivant's or step's energy was checked. r²SCAN's anharmonic X–H stretches were on average 2.6% from 12 measured ones, some of them on free surfaces. That failed our check, as it did no better between like cases than predicting no change. Against 10 measured levels of dangling bonds at Si and SiC under SiO₂, HSE06 was 0.58 eV off on average (28% of the gap). That failed our check, as it did no better between like cases than predicting no change. On Si its +1/0 levels were on average 0.31 eV too low (28%), and its 0/−1 levels 0.13 eV too high (12%). On SiC those of a C adatom over a second-layer C, which may not be the measured centre, were 2.01 eV too high (62%). Against 46 measured levels of main-group defects in bulk crystals, placed in the middle of such stacks' channels, HSE06 gave a value for 43, and was 0.13 eV off on average (7% of the gap). That missed our marks, but beat predicting no change between like cases. Against 24 measured levels of transition metals placed likewise, HSE06 was 0.18 eV off on average (13% of the gap). That passed our check. Against 9 measured levels in insulators, which are less surely assigned, HSE06 gave a value for 7, and was 0.54 eV off on average (8% of the insulator's calculated gap), mostly too low. That missed our marks, but beat predicting no change between like cases. Against 36 measured valence offsets at insulators, HSE06 was 0.73 eV off on average (36% of their size), mostly too low. That missed our marks, but beat predicting no change between like cases. HSE06's isotropic hyperfine couplings were a median of 22% from 9 measured ones. That missed our marks, but beat predicting no change between like cases. For HfO₂/SiO₂ on Si₀.₇₅Ge₀.₂₅(001), the HSE06 barrier for holes from amorphous HfO₂ into amorphous SiO₂, as a mean over its interfaces, is 0.54 eV (53%) under the median of 2 laboratories' measurements. "}], "members": [{"member": "0%: a vacancy of Si, with Si", "note": "Bare: In r²SCAN charge +1 lies 0.48 eV lower, by its relaxation alone, once the defect has moved to a site nearby, which isn't counted here. Bare: In r²SCAN charge 0 lies 0.45 eV lower, by its relaxation alone, once the defect has moved to a site nearby, which isn't counted here. Bare: In r²SCAN charge −1 lies 0.15 eV lower, by its relaxation alone, once the defect has moved to a site nearby, which isn't counted here.", "HSE06": 3.27, "HISS": 3.57, "r²SCAN": 3.32}, {"member": "25%: a vacancy of Si, with Si₀.₇₅Ge₀.₂₅", "note": "At mid-gap HSE06 has the charge −2 when bare, and −1 with the passivant. Bare: In HSE06's charge −2 every held start rebonded, so that the defect left the site at which it was made, or spread into the glass. A level to a charge that stayed includes that rearrangement, which needn't be undone when the carrier returns. Bare: In r²SCAN charge −1 lies 0.46 eV lower, by its relaxation alone, once the defect has moved to a site nearby, which isn't counted here. With the passivant: In charge +1 the atoms ended in different forms in HSE06 and r²SCAN, so part of their difference is one of structure. ", "HSE06": 3.08, "HISS": 3.45, "r²SCAN": 3.04}], "agreement": {"margin": 0.05, "all methods": {"on_each_member's_sign": {"agree": 2, "disagree": 0}, "on_each_pair's_order": {"agree": 1, "disagree": 0}}, "HISS against HSE06": {"on_each_member's_sign": {"agree": 2, "disagree": 0}, "on_each_pair's_order": {"agree": 1, "disagree": 0}, "mean_difference": 0.335, "mean_absolute_difference_as_percent_of_the_mean_size": 10.6, "mean_absolute_difference_in_changes_between_members_as_percent_of_their_mean_size": 36.8}, "r²SCAN against HSE06": {"on_each_member's_sign": {"agree": 2, "disagree": 0}, "on_each_pair's_order": {"agree": 1, "disagree": 0}, "mean_difference": 0.005, "mean_absolute_difference_as_percent_of_the_mean_size": 1.4, "mean_absolute_difference_in_changes_between_members_as_percent_of_their_mean_size": 47.4}}}, {"quantity": "the energy that passivation takes up, in eV, with atoms exchanged with their elements and the Fermi level at mid-gap in the material that each member names"}, {"quantity": "the level +1/0 with the passivant, in eV over the valence edge of the material that each member names", "methods_and_checks": [{"for": ["0%: a vacancy of Si, with Si"], "about": "Plane-wave PAW DFT, with waves that fade out about a cutoff of 510 eV and end at 561, the one k-point (¼, ¼, ¼) and 0.01 eV of Gaussian smearing. The meta-GGA r²SCAN and the screened hybrid HSE06 each relaxed all the atoms, at a fixed lattice. The learned potential PET-MAD proposed the forms. Each defect is in its lowest held charge, and a group such as OH is whole unless a note says otherwise. A layer's band edges are calculated apart, in the same functional on a k-mesh, and lined up by the potential at its inner atoms. They are the bulk material's, and lack a thin layer's confinement, though a monolayer's are those of the lone sheet. A crystal's have r²SCAN's shift from spin–orbit coupling, which nothing else has, and a glass's lie in the tails of its bands. Against 10 measured activation energies of H₂'s reaction with dangling bonds and of the H's loss, with zero-point terms, HSE06 was 0.35 eV off on average (16% of their size). That missed our marks, but beat predicting no change between like cases. The others' mean misses were: HISS 0.36 eV (17%), r²SCAN 0.39 eV (18%). At the Si and Ge of a channel, its barriers counted from H₂ in the gas were on average 0.33 eV too low (21%), and its energies to free an H atom 0.48 eV too high (18%). Some of the measured barriers count from H₂ dissolved in the oxide, which could move that first error by 0.1 eV (6%) either way. Those are all in Si, SiGe, SiC or SiO₂, and no other material's, passivant's or step's energy was checked. r²SCAN's anharmonic X–H stretches were on average 2.6% from 12 measured ones, some of them on free surfaces. That failed our check, as it did no better between like cases than predicting no change. Against 10 measured levels of dangling bonds at Si and SiC under SiO₂, HSE06 was 0.58 eV off on average (28% of the gap). That failed our check, as it did no better between like cases than predicting no change. On Si its +1/0 levels were on average 0.31 eV too low (28%), and its 0/−1 levels 0.13 eV too high (12%). On SiC those of a C adatom over a second-layer C, which may not be the measured centre, were 2.01 eV too high (62%). Against 46 measured levels of main-group defects in bulk crystals, placed in the middle of such stacks' channels, HSE06 gave a value for 43, and was 0.13 eV off on average (7% of the gap). That missed our marks, but beat predicting no change between like cases. Against 24 measured levels of transition metals placed likewise, HSE06 was 0.18 eV off on average (13% of the gap). That passed our check. Against 9 measured levels in insulators, which are less surely assigned, HSE06 gave a value for 7, and was 0.54 eV off on average (8% of the insulator's calculated gap), mostly too low. That missed our marks, but beat predicting no change between like cases. Against 36 measured valence offsets at insulators, HSE06 was 0.73 eV off on average (36% of their size), mostly too low. That missed our marks, but beat predicting no change between like cases. HSE06's isotropic hyperfine couplings were a median of 22% from 9 measured ones. That missed our marks, but beat predicting no change between like cases. For HfO₂/SiO₂ on Si(001), the HSE06 barrier for holes from Si into amorphous SiO₂, as a mean over its interfaces, is 0.61 eV (14%) under the median of 4 laboratories' measurements. For HfO₂/SiO₂ on Si(001), the HSE06 barrier for holes from amorphous HfO₂ into amorphous SiO₂, as a mean over its interfaces, is 0.54 eV (53%) under the median of 2 laboratories' measurements. For HfO₂/SiO₂ on Si(001), the HSE06 barrier for electrons from the valence edge of Si into amorphous SiO₂, as a mean over its interfaces, is 0.63 eV (15%) under the median of 2 laboratories' measurements. "}, {"for": ["25%: a vacancy of Si, with Si₀.₇₅Ge₀.₂₅"], "about": "Plane-wave PAW DFT, with waves that fade out about a cutoff of 510 eV and end at 561, the one k-point (¼, ¼, ¼) and 0.01 eV of Gaussian smearing. The meta-GGA r²SCAN and the screened hybrid HSE06 each relaxed all the atoms, at a fixed lattice. The learned potential PET-MAD proposed the forms. Each defect is in its lowest held charge, and a group such as OH is whole unless a note says otherwise. A layer's band edges are calculated apart, in the same functional on a k-mesh, and lined up by the potential at its inner atoms. They are the bulk material's, and lack a thin layer's confinement, though a monolayer's are those of the lone sheet. A crystal's have r²SCAN's shift from spin–orbit coupling, which nothing else has, and a glass's lie in the tails of its bands. Against 10 measured activation energies of H₂'s reaction with dangling bonds and of the H's loss, with zero-point terms, HSE06 was 0.35 eV off on average (16% of their size). That missed our marks, but beat predicting no change between like cases. The others' mean misses were: HISS 0.36 eV (17%), r²SCAN 0.39 eV (18%). At the Si and Ge of a channel, its barriers counted from H₂ in the gas were on average 0.33 eV too low (21%), and its energies to free an H atom 0.48 eV too high (18%). Some of the measured barriers count from H₂ dissolved in the oxide, which could move that first error by 0.1 eV (6%) either way. Those are all in Si, SiGe, SiC or SiO₂, and no other material's, passivant's or step's energy was checked. r²SCAN's anharmonic X–H stretches were on average 2.6% from 12 measured ones, some of them on free surfaces. That failed our check, as it did no better between like cases than predicting no change. Against 10 measured levels of dangling bonds at Si and SiC under SiO₂, HSE06 was 0.58 eV off on average (28% of the gap). That failed our check, as it did no better between like cases than predicting no change. On Si its +1/0 levels were on average 0.31 eV too low (28%), and its 0/−1 levels 0.13 eV too high (12%). On SiC those of a C adatom over a second-layer C, which may not be the measured centre, were 2.01 eV too high (62%). Against 46 measured levels of main-group defects in bulk crystals, placed in the middle of such stacks' channels, HSE06 gave a value for 43, and was 0.13 eV off on average (7% of the gap). That missed our marks, but beat predicting no change between like cases. Against 24 measured levels of transition metals placed likewise, HSE06 was 0.18 eV off on average (13% of the gap). That passed our check. Against 9 measured levels in insulators, which are less surely assigned, HSE06 gave a value for 7, and was 0.54 eV off on average (8% of the insulator's calculated gap), mostly too low. That missed our marks, but beat predicting no change between like cases. Against 36 measured valence offsets at insulators, HSE06 was 0.73 eV off on average (36% of their size), mostly too low. That missed our marks, but beat predicting no change between like cases. HSE06's isotropic hyperfine couplings were a median of 22% from 9 measured ones. That missed our marks, but beat predicting no change between like cases. For HfO₂/SiO₂ on Si₀.₇₅Ge₀.₂₅(001), the HSE06 barrier for holes from amorphous HfO₂ into amorphous SiO₂, as a mean over its interfaces, is 0.54 eV (53%) under the median of 2 laboratories' measurements. "}], "members": [{"member": "0%: a vacancy of Si, with Si", "note": "Bare: In r²SCAN charge +1 lies 0.48 eV lower, by its relaxation alone, once the defect has moved to a site nearby, which isn't counted here. Bare: In r²SCAN charge 0 lies 0.45 eV lower, by its relaxation alone, once the defect has moved to a site nearby, which isn't counted here. Bare: In r²SCAN charge −1 lies 0.15 eV lower, by its relaxation alone, once the defect has moved to a site nearby, which isn't counted here.", "HSE06": 0.18, "HISS": 0.26, "TASK": 0.0, "r²SCAN": 0.02}, {"member": "25%: a vacancy of Si, with Si₀.₇₅Ge₀.₂₅", "note": "Bare: In HSE06's charge −2 every held start rebonded, so that the defect left the site at which it was made, or spread into the glass. A level to a charge that stayed includes that rearrangement, which needn't be undone when the carrier returns. Bare: In r²SCAN charge −1 lies 0.46 eV lower, by its relaxation alone, once the defect has moved to a site nearby, which isn't counted here. With the passivant: In charge +1 the atoms ended in different forms in HSE06 and r²SCAN, so part of their difference is one of structure. ", "HSE06": -0.06, "HISS": -0.01, "TASK": -0.16, "r²SCAN": -0.28}], "agreement": {"margin": 0.05, "HISS against HSE06": {"on_each_member's_sign": {"agree": 1, "disagree": 0, "too_close_to_tell": 1}, "on_each_pair's_order": {"agree": 1, "disagree": 0}, "mean_difference": 0.065, "mean_absolute_difference_as_percent_of_the_mean_size": 54.2, "mean_absolute_difference_in_changes_between_members_as_percent_of_their_mean_size": 12.5}, "TASK against HSE06": {"on_each_member's_sign": {"agree": 1, "disagree": 0, "too_close_to_tell": 1}, "on_each_pair's_order": {"agree": 1, "disagree": 0}, "mean_difference": -0.14, "mean_absolute_difference_as_percent_of_the_mean_size": 116.7, "mean_absolute_difference_in_changes_between_members_as_percent_of_their_mean_size": 33.3}, "r²SCAN against HSE06": {"on_each_member's_sign": {"agree": 1, "disagree": 0, "too_close_to_tell": 1}, "on_each_pair's_order": {"agree": 1, "disagree": 0}, "mean_difference": -0.19, "mean_absolute_difference_as_percent_of_the_mean_size": 158.3, "mean_absolute_difference_in_changes_between_members_as_percent_of_their_mean_size": 25.0}}}, {"quantity": "the level 0/−1 with the passivant, in eV over the valence edge of the material that each member names", "methods_and_checks": [{"for": ["0%: a vacancy of Si, with Si"], "about": "Plane-wave PAW DFT, with waves that fade out about a cutoff of 510 eV and end at 561, the one k-point (¼, ¼, ¼) and 0.01 eV of Gaussian smearing. The meta-GGA r²SCAN and the screened hybrid HSE06 each relaxed all the atoms, at a fixed lattice. The learned potential PET-MAD proposed the forms. Each defect is in its lowest held charge, and a group such as OH is whole unless a note says otherwise. A layer's band edges are calculated apart, in the same functional on a k-mesh, and lined up by the potential at its inner atoms. They are the bulk material's, and lack a thin layer's confinement, though a monolayer's are those of the lone sheet. A crystal's have r²SCAN's shift from spin–orbit coupling, which nothing else has, and a glass's lie in the tails of its bands. Against 10 measured activation energies of H₂'s reaction with dangling bonds and of the H's loss, with zero-point terms, HSE06 was 0.35 eV off on average (16% of their size). That missed our marks, but beat predicting no change between like cases. The others' mean misses were: HISS 0.36 eV (17%), r²SCAN 0.39 eV (18%). At the Si and Ge of a channel, its barriers counted from H₂ in the gas were on average 0.33 eV too low (21%), and its energies to free an H atom 0.48 eV too high (18%). Some of the measured barriers count from H₂ dissolved in the oxide, which could move that first error by 0.1 eV (6%) either way. Those are all in Si, SiGe, SiC or SiO₂, and no other material's, passivant's or step's energy was checked. r²SCAN's anharmonic X–H stretches were on average 2.6% from 12 measured ones, some of them on free surfaces. That failed our check, as it did no better between like cases than predicting no change. Against 10 measured levels of dangling bonds at Si and SiC under SiO₂, HSE06 was 0.58 eV off on average (28% of the gap). That failed our check, as it did no better between like cases than predicting no change. On Si its +1/0 levels were on average 0.31 eV too low (28%), and its 0/−1 levels 0.13 eV too high (12%). On SiC those of a C adatom over a second-layer C, which may not be the measured centre, were 2.01 eV too high (62%). Against 46 measured levels of main-group defects in bulk crystals, placed in the middle of such stacks' channels, HSE06 gave a value for 43, and was 0.13 eV off on average (7% of the gap). That missed our marks, but beat predicting no change between like cases. Against 24 measured levels of transition metals placed likewise, HSE06 was 0.18 eV off on average (13% of the gap). That passed our check. Against 9 measured levels in insulators, which are less surely assigned, HSE06 gave a value for 7, and was 0.54 eV off on average (8% of the insulator's calculated gap), mostly too low. That missed our marks, but beat predicting no change between like cases. Against 36 measured valence offsets at insulators, HSE06 was 0.73 eV off on average (36% of their size), mostly too low. That missed our marks, but beat predicting no change between like cases. HSE06's isotropic hyperfine couplings were a median of 22% from 9 measured ones. That missed our marks, but beat predicting no change between like cases. For HfO₂/SiO₂ on Si(001), the HSE06 barrier for holes from Si into amorphous SiO₂, as a mean over its interfaces, is 0.61 eV (14%) under the median of 4 laboratories' measurements. For HfO₂/SiO₂ on Si(001), the HSE06 barrier for holes from amorphous HfO₂ into amorphous SiO₂, as a mean over its interfaces, is 0.54 eV (53%) under the median of 2 laboratories' measurements. For HfO₂/SiO₂ on Si(001), the HSE06 barrier for electrons from the valence edge of Si into amorphous SiO₂, as a mean over its interfaces, is 0.63 eV (15%) under the median of 2 laboratories' measurements. "}, {"for": ["25%: a vacancy of Si, with Si₀.₇₅Ge₀.₂₅"], "about": "Plane-wave PAW DFT, with waves that fade out about a cutoff of 510 eV and end at 561, the one k-point (¼, ¼, ¼) and 0.01 eV of Gaussian smearing. The meta-GGA r²SCAN and the screened hybrid HSE06 each relaxed all the atoms, at a fixed lattice. The learned potential PET-MAD proposed the forms. Each defect is in its lowest held charge, and a group such as OH is whole unless a note says otherwise. A layer's band edges are calculated apart, in the same functional on a k-mesh, and lined up by the potential at its inner atoms. They are the bulk material's, and lack a thin layer's confinement, though a monolayer's are those of the lone sheet. A crystal's have r²SCAN's shift from spin–orbit coupling, which nothing else has, and a glass's lie in the tails of its bands. Against 10 measured activation energies of H₂'s reaction with dangling bonds and of the H's loss, with zero-point terms, HSE06 was 0.35 eV off on average (16% of their size). That missed our marks, but beat predicting no change between like cases. The others' mean misses were: HISS 0.36 eV (17%), r²SCAN 0.39 eV (18%). At the Si and Ge of a channel, its barriers counted from H₂ in the gas were on average 0.33 eV too low (21%), and its energies to free an H atom 0.48 eV too high (18%). Some of the measured barriers count from H₂ dissolved in the oxide, which could move that first error by 0.1 eV (6%) either way. Those are all in Si, SiGe, SiC or SiO₂, and no other material's, passivant's or step's energy was checked. r²SCAN's anharmonic X–H stretches were on average 2.6% from 12 measured ones, some of them on free surfaces. That failed our check, as it did no better between like cases than predicting no change. Against 10 measured levels of dangling bonds at Si and SiC under SiO₂, HSE06 was 0.58 eV off on average (28% of the gap). That failed our check, as it did no better between like cases than predicting no change. On Si its +1/0 levels were on average 0.31 eV too low (28%), and its 0/−1 levels 0.13 eV too high (12%). On SiC those of a C adatom over a second-layer C, which may not be the measured centre, were 2.01 eV too high (62%). Against 46 measured levels of main-group defects in bulk crystals, placed in the middle of such stacks' channels, HSE06 gave a value for 43, and was 0.13 eV off on average (7% of the gap). That missed our marks, but beat predicting no change between like cases. Against 24 measured levels of transition metals placed likewise, HSE06 was 0.18 eV off on average (13% of the gap). That passed our check. Against 9 measured levels in insulators, which are less surely assigned, HSE06 gave a value for 7, and was 0.54 eV off on average (8% of the insulator's calculated gap), mostly too low. That missed our marks, but beat predicting no change between like cases. Against 36 measured valence offsets at insulators, HSE06 was 0.73 eV off on average (36% of their size), mostly too low. That missed our marks, but beat predicting no change between like cases. HSE06's isotropic hyperfine couplings were a median of 22% from 9 measured ones. That missed our marks, but beat predicting no change between like cases. For HfO₂/SiO₂ on Si₀.₇₅Ge₀.₂₅(001), the HSE06 barrier for holes from amorphous HfO₂ into amorphous SiO₂, as a mean over its interfaces, is 0.54 eV (53%) under the median of 2 laboratories' measurements. "}], "members": [{"member": "0%: a vacancy of Si, with Si", "note": "Bare: In r²SCAN charge +1 lies 0.48 eV lower, by its relaxation alone, once the defect has moved to a site nearby, which isn't counted here. Bare: In r²SCAN charge 0 lies 0.45 eV lower, by its relaxation alone, once the defect has moved to a site nearby, which isn't counted here. Bare: In r²SCAN charge −1 lies 0.15 eV lower, by its relaxation alone, once the defect has moved to a site nearby, which isn't counted here.", "HSE06": 0.76, "HISS": 1.12, "TASK": 0.6, "r²SCAN": 0.53}, {"member": "25%: a vacancy of Si, with Si₀.₇₅Ge₀.₂₅", "note": "Bare: In HSE06's charge −2 every held start rebonded, so that the defect left the site at which it was made, or spread into the glass. A level to a charge that stayed includes that rearrangement, which needn't be undone when the carrier returns. Bare: In r²SCAN charge −1 lies 0.46 eV lower, by its relaxation alone, once the defect has moved to a site nearby, which isn't counted here. With the passivant: In charge +1 the atoms ended in different forms in HSE06 and r²SCAN, so part of their difference is one of structure. ", "HSE06": 0.44, "HISS": 0.8, "TASK": 0.27, "r²SCAN": 0.22}], "agreement": {"margin": 0.05, "HISS against HSE06": {"on_each_member's_sign": {"agree": 2, "disagree": 0}, "on_each_pair's_order": {"agree": 1, "disagree": 0}, "mean_difference": 0.36, "mean_absolute_difference_as_percent_of_the_mean_size": 60.0, "mean_absolute_difference_in_changes_between_members_as_percent_of_their_mean_size": 0.0}, "TASK against HSE06": {"on_each_member's_sign": {"agree": 2, "disagree": 0}, "on_each_pair's_order": {"agree": 1, "disagree": 0}, "mean_difference": -0.165, "mean_absolute_difference_as_percent_of_the_mean_size": 27.5, "mean_absolute_difference_in_changes_between_members_as_percent_of_their_mean_size": 3.1}, "r²SCAN against HSE06": {"on_each_member's_sign": {"agree": 2, "disagree": 0}, "on_each_pair's_order": {"agree": 1, "disagree": 0}, "mean_difference": -0.225, "mean_absolute_difference_as_percent_of_the_mean_size": 37.5, "mean_absolute_difference_in_changes_between_members_as_percent_of_their_mean_size": 3.1}}}, {"quantity": "the level −1/−2 with the passivant, in eV over the valence edge of the material that each member names", "methods_and_checks": [{"for": ["0%: a vacancy of Si, with Si"], "about": "Plane-wave PAW DFT, with waves that fade out about a cutoff of 510 eV and end at 561, the one k-point (¼, ¼, ¼) and 0.01 eV of Gaussian smearing. The meta-GGA r²SCAN and the screened hybrid HSE06 each relaxed all the atoms, at a fixed lattice. The learned potential PET-MAD proposed the forms. Each defect is in its lowest held charge, and a group such as OH is whole unless a note says otherwise. A layer's band edges are calculated apart, in the same functional on a k-mesh, and lined up by the potential at its inner atoms. They are the bulk material's, and lack a thin layer's confinement, though a monolayer's are those of the lone sheet. A crystal's have r²SCAN's shift from spin–orbit coupling, which nothing else has, and a glass's lie in the tails of its bands. Against 10 measured activation energies of H₂'s reaction with dangling bonds and of the H's loss, with zero-point terms, HSE06 was 0.35 eV off on average (16% of their size). That missed our marks, but beat predicting no change between like cases. The others' mean misses were: HISS 0.36 eV (17%), r²SCAN 0.39 eV (18%). At the Si and Ge of a channel, its barriers counted from H₂ in the gas were on average 0.33 eV too low (21%), and its energies to free an H atom 0.48 eV too high (18%). Some of the measured barriers count from H₂ dissolved in the oxide, which could move that first error by 0.1 eV (6%) either way. Those are all in Si, SiGe, SiC or SiO₂, and no other material's, passivant's or step's energy was checked. r²SCAN's anharmonic X–H stretches were on average 2.6% from 12 measured ones, some of them on free surfaces. That failed our check, as it did no better between like cases than predicting no change. Against 10 measured levels of dangling bonds at Si and SiC under SiO₂, HSE06 was 0.58 eV off on average (28% of the gap). That failed our check, as it did no better between like cases than predicting no change. On Si its +1/0 levels were on average 0.31 eV too low (28%), and its 0/−1 levels 0.13 eV too high (12%). On SiC those of a C adatom over a second-layer C, which may not be the measured centre, were 2.01 eV too high (62%). Against 46 measured levels of main-group defects in bulk crystals, placed in the middle of such stacks' channels, HSE06 gave a value for 43, and was 0.13 eV off on average (7% of the gap). That missed our marks, but beat predicting no change between like cases. Against 24 measured levels of transition metals placed likewise, HSE06 was 0.18 eV off on average (13% of the gap). That passed our check. Against 9 measured levels in insulators, which are less surely assigned, HSE06 gave a value for 7, and was 0.54 eV off on average (8% of the insulator's calculated gap), mostly too low. That missed our marks, but beat predicting no change between like cases. Against 36 measured valence offsets at insulators, HSE06 was 0.73 eV off on average (36% of their size), mostly too low. That missed our marks, but beat predicting no change between like cases. HSE06's isotropic hyperfine couplings were a median of 22% from 9 measured ones. That missed our marks, but beat predicting no change between like cases. For HfO₂/SiO₂ on Si(001), the HSE06 barrier for holes from Si into amorphous SiO₂, as a mean over its interfaces, is 0.61 eV (14%) under the median of 4 laboratories' measurements. For HfO₂/SiO₂ on Si(001), the HSE06 barrier for holes from amorphous HfO₂ into amorphous SiO₂, as a mean over its interfaces, is 0.54 eV (53%) under the median of 2 laboratories' measurements. For HfO₂/SiO₂ on Si(001), the HSE06 barrier for electrons from the valence edge of Si into amorphous SiO₂, as a mean over its interfaces, is 0.63 eV (15%) under the median of 2 laboratories' measurements. "}, {"for": ["25%: a vacancy of Si, with Si₀.₇₅Ge₀.₂₅"], "about": "Plane-wave PAW DFT, with waves that fade out about a cutoff of 510 eV and end at 561, the one k-point (¼, ¼, ¼) and 0.01 eV of Gaussian smearing. The meta-GGA r²SCAN and the screened hybrid HSE06 each relaxed all the atoms, at a fixed lattice. The learned potential PET-MAD proposed the forms. Each defect is in its lowest held charge, and a group such as OH is whole unless a note says otherwise. A layer's band edges are calculated apart, in the same functional on a k-mesh, and lined up by the potential at its inner atoms. They are the bulk material's, and lack a thin layer's confinement, though a monolayer's are those of the lone sheet. A crystal's have r²SCAN's shift from spin–orbit coupling, which nothing else has, and a glass's lie in the tails of its bands. Against 10 measured activation energies of H₂'s reaction with dangling bonds and of the H's loss, with zero-point terms, HSE06 was 0.35 eV off on average (16% of their size). That missed our marks, but beat predicting no change between like cases. The others' mean misses were: HISS 0.36 eV (17%), r²SCAN 0.39 eV (18%). At the Si and Ge of a channel, its barriers counted from H₂ in the gas were on average 0.33 eV too low (21%), and its energies to free an H atom 0.48 eV too high (18%). Some of the measured barriers count from H₂ dissolved in the oxide, which could move that first error by 0.1 eV (6%) either way. Those are all in Si, SiGe, SiC or SiO₂, and no other material's, passivant's or step's energy was checked. r²SCAN's anharmonic X–H stretches were on average 2.6% from 12 measured ones, some of them on free surfaces. That failed our check, as it did no better between like cases than predicting no change. Against 10 measured levels of dangling bonds at Si and SiC under SiO₂, HSE06 was 0.58 eV off on average (28% of the gap). That failed our check, as it did no better between like cases than predicting no change. On Si its +1/0 levels were on average 0.31 eV too low (28%), and its 0/−1 levels 0.13 eV too high (12%). On SiC those of a C adatom over a second-layer C, which may not be the measured centre, were 2.01 eV too high (62%). Against 46 measured levels of main-group defects in bulk crystals, placed in the middle of such stacks' channels, HSE06 gave a value for 43, and was 0.13 eV off on average (7% of the gap). That missed our marks, but beat predicting no change between like cases. Against 24 measured levels of transition metals placed likewise, HSE06 was 0.18 eV off on average (13% of the gap). That passed our check. Against 9 measured levels in insulators, which are less surely assigned, HSE06 gave a value for 7, and was 0.54 eV off on average (8% of the insulator's calculated gap), mostly too low. That missed our marks, but beat predicting no change between like cases. Against 36 measured valence offsets at insulators, HSE06 was 0.73 eV off on average (36% of their size), mostly too low. That missed our marks, but beat predicting no change between like cases. HSE06's isotropic hyperfine couplings were a median of 22% from 9 measured ones. That missed our marks, but beat predicting no change between like cases. For HfO₂/SiO₂ on Si₀.₇₅Ge₀.₂₅(001), the HSE06 barrier for holes from amorphous HfO₂ into amorphous SiO₂, as a mean over its interfaces, is 0.54 eV (53%) under the median of 2 laboratories' measurements. "}], "members": [{"member": "0%: a vacancy of Si, with Si", "note": "Bare: In r²SCAN charge +1 lies 0.48 eV lower, by its relaxation alone, once the defect has moved to a site nearby, which isn't counted here. Bare: In r²SCAN charge 0 lies 0.45 eV lower, by its relaxation alone, once the defect has moved to a site nearby, which isn't counted here. Bare: In r²SCAN charge −1 lies 0.15 eV lower, by its relaxation alone, once the defect has moved to a site nearby, which isn't counted here.", "HSE06": 1.39, "HISS": 1.66, "TASK": 1.29}, {"member": "25%: a vacancy of Si, with Si₀.₇₅Ge₀.₂₅", "note": "Bare: In HSE06's charge −2 every held start rebonded, so that the defect left the site at which it was made, or spread into the glass. A level to a charge that stayed includes that rearrangement, which needn't be undone when the carrier returns. Bare: In r²SCAN charge −1 lies 0.46 eV lower, by its relaxation alone, once the defect has moved to a site nearby, which isn't counted here. With the passivant: In charge +1 the atoms ended in different forms in HSE06 and r²SCAN, so part of their difference is one of structure. ", "HSE06": 1.19, "HISS": 1.43, "TASK": 1.24}]}]}